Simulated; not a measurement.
{"formula": "Ac2Ag2In", "space_group": "Cmmm", "property": "optical response and colour of a metal", "method": {"name": "r²SCAN", "program": "dft", "known_error": "In our tests on 21 metals, its reflectance near 633 nm missed the measured one by 4 percentage points in the median, but by 19 to 28 in copper, TiN and AuAl₂, and in an earlier test by 38 in VN."}, "notes": ["The spectrum is that of independent particles, without local fields or spin–orbit coupling. The free electrons' damping isn't calculated, but taken as 0.1 eV. The transitions between bands are smeared by 0.1 eV, and their lifetimes, which would smooth peaks and dips, are left out.", "A reflectance is a flat surface's at normal incidence, and the colour is that of its mirror reflection in daylight. They and ε are means over polarisations. The film is free-standing and has that mean ε, and the sunlight is AM1.5G. The sphere is far smaller than the wavelength, and a value for a range is a mean over photon energy. The dip is the lowest clear local minimum from 390 to 750 nm, and its place is only rough.", "r²SCAN puts the filled d bands of Ag too high, so any transitions from them begin too low, in a true metal by some tenths of an eV.", "The lowest plasmon is taken as the first energy at which ε₁ rises through zero with an ε₂ under 2, or under 5 if that zero is sharp. The strongest peak of energy loss can lie far higher. Over 8 eV ε₁ often grazes zero, so the plasmon can be many eV wide, and another zero could have counted. Its energy hasn't been tested against measurement."], "structure": {"cell": {"a": 4.778, "b": 15.484, "c": 4.007}, "sites": [["Ac", "4i", 0, 0.1229, 0], ["Ag", "4j", 0, 0.3004, 0.5], ["In", "2c", 0.5, 0, 0.5]], "relaxed_in": "r²SCAN", "starting_structure": "a guess, made by putting other elements into another crystal's structure, and relaxing or resizing it with learned potentials"}, "values": {"unscreened_plasma_energy_of_free_electrons_eV": 3.63, "least_unscreened_plasma_energy_over_polarisations_eV": 3.18, "polarisation_of_plasmon_and_onset": "along c", "lowest_plasmon_eV": 11.04, "interband_onset_eV": null, "reflectance_percent": {"450 nm": 57, "550 nm": 55, "633 nm": 54, "650 nm": 54}, "permittivity_at_633_nm": {"ε1": -2.9, "ε2": 16}, "dip_in_reflectance": {"wavelength_nm": 400, "reflectance_percent": 49}, "interband_ε2": {"0.5 eV": 81, "0.75 eV": 62, "1 eV": 37, "1.25 eV": 20, "1.5 eV": 17, "2 eV": 16, "3 eV": 9.0, "5 eV": 4.5}, "plasmonic_quality_−ε1/ε2_at_633_nm": 0.18, "colour_CIELAB": {"L*": 79, "a*": -1, "b*": -1, "C*": 1}, "sunlight_absorbed_by_an_opaque_piece_percent": 38, "daylight_through_a_10_nm_film_percent": 27, "width_of_hyperbolic_range_eV": 0.0, "absorption_of_a_small_sphere_in_water_um2_per_um3": {"400 to 700 nm": 21, "700 to 1350 nm": 6.6}, "mean_interband_ε2_from_800_to_2500_nm": 41}, "ground_state": {"method": "r²SCAN", "program": "dft", "energy_above_hull_meV_per_atom": 15, "magnetic_order": "none"}, "notes_on_the_results": {"notes": ["The free electrons' plasma energy is 3.63 eV (3.5 along a, 3.2 along b and 4.1 along c). The plasmon is given for light polarised along c, where the crystal conducts best. With the transitions between bands, the lowest plasmon lies at 11.04 eV, where that polarisation's ε₁ rises through zero and ε₂, with the free electrons' part, is 0.69.", "For light polarised along c, the ε₂ of the transitions between bands is already over 1 at 0.3 eV, the lowest energy that is looked at, so no onset is given. A clear window, in which it stays under 1 just above the plasmon, is looked for only where the plasmon lies under 5 eV.", "At 633 nm, by axis, ε is −8.4 + 18i along a, 1.9 + 15i along b and −2.2 + 16i along c. Depending on the polarisation, it reflects 63% along a, 47% along b and 53% along c, a contrast of 16 points.", "The absorption of a small sphere of it in water has no strong, clear peak between 0.5 and 5 eV, but rises to 97 μm² per μm³ by 5 eV. The sphere's plasmon needs ε₁ near −3.5 and a small ε₂.", "From 1.89 eV to 2.22 eV, ε₁ is negative for one polarisation and positive for another. But to count as hyperbolic it has to be larger in size than ε₂ in both, and no such range is 0.05 eV wide. Within that stretch it comes nearest at 2.04 eV, where ε is −8.7 + 15i along a, 2.8 + 17i along b and −2.0 + 15i along c."]}, "run_times": {"this_property": ["r²SCAN single point with independent-particle optics (5 atoms, 384 k-points, 65 empty bands, k·p interpolation between the k-points): 22 min on 4 vCPUs (AMD EPYC)."]}}